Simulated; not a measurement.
{"material": "Hf0.5Zr0.5O2 with La on 3.12% of the cation sites and Ta on 3.12% of the cation sites, stress-free", "wanted": "its permittivity, stiffness and piezoelectric constants", "series": ["Hf0.5Zr0.5O2 with 1 X on cation sites and 1 Ta on cation sites, in a cell of 32 formula units, stress-free: the element X changes", "Hf0.5Zr0.5O2 with 1 La on cation sites and 1 X on cation sites, in a cell of 32 formula units, stress-free: the element X changes", "Fluorite oxides with 1 La on cation sites and 1 Ta on cation sites, in a cell of 32 formula units, stress-free: the host changes", "Hf0.5Zr0.5O2 with n La on cation sites and n Ta on cation sites, in a cell of 32 formula units, stress-free: the number n changes"], "method": "Plane-wave PAW DFT in our DFT code, at 0 K, in a neutral periodic cell of 32 formula units, Hf15Zr15LaTaO64, with a smooth cutoff centred at 570 eV (510 in HSE06). Structures were searched with the learned potential PET-MAD, and relaxed on the forces of r²SCAN+rVV10. The cations are in one fixed quasi-random arrangement. The search for the tetragonal phase leans against forms in which Hf and Zr lose their eighth bond, so such a form can lie lower. The cell's edges are relaxed and its angles held, but for the monoclinic one. Values in r²SCAN, PBEsol, LDA and HSE06 are each relaxed again in that functional, on its own lattice. Gaps are between the last filled and the first empty level on four k-points that include Γ, after a search for lower electronic states. Optical permittivities and Born charges are by perturbation theory, on k-points that our DFT code refines. The ions' harmonic response, the stiffness and the Berry phases are by finite differences on the k-point (¼, ¼, ¼), and in HSE06 on those four points.", "definitions": "Permittivities are relative and at fixed strain, stiffnesses are at fixed field, and piezoelectric constants are the proper ones. All are those of one domain, with no part from moving walls, hopping defects or a change of phase. Axes 1, 2 and 3 are x, y and z, which lie along or near each cell's a, b and c. In the polar phase a is the long axis, and c points along the polarisation as counted from the fluorite structure. The tetragonal phase has a cell like the fluorite's, and its fourfold axis is that of its largest shift, which is usually a. d33f is along c, with the plane across it clamped. A mean is a third of the trace. The effective polar frequency is that at which one vibration with all the Born charges' strength would give the ions' part of the permittivity. The shifts are means along axis 3, for a field or a strain along it, and linearity is tested only there. Coordinations are Hoppe's effective ones.", "known_errors": ["Mean errors of r²SCAN+rVV10 against measurements at room temperature, with marks that were set beforehand: monoclinic and polar fluorites' static permittivity, 17% on 4 values (mark 25%); bulk yttria-stabilised zirconia's static permittivity, 21% on 4 values (mark 20%) and 44% on 1 change with doping, which misses; doped tetragonal and cubic films' static permittivity, 41% on 6 values (mark 25%), which misses; yttria-stabilised zirconia's optical permittivity, 9% on 1 value (mark 10%).", "For HfO2 and its alloys alone, the sizes were off by these amounts: static permittivity −31 to +145% (8 values).", "For ZrO2 and its alloys alone, the sizes were off by these amounts: static permittivity −11 to +27% (6 values); optical permittivity +9% (1 value).", "Laboratories differ by up to about half on these permittivities. Stiffnesses, piezoelectric constants, strained films and uncompensated vacancies weren't checked against measurements.", "Against denser k-meshes, in one or two doped cells, the semilocal permittivities, stiffnesses and e33 moved by 0.2% at most, and the shears' e by under 2%, but the one k-point splits tetragonal HfO2's two equal principal values by up to 6%.", "In 16 polar cells VASP, along our DFT code's patterns of shifts, differed on average by 2.9% in the ions' part of ε33, 3.7% in e33 and 0.6% in C33.", "In 3 doped hafnias, the standard deviation between two or three quasi-random arrangements was 0 to 2% in the monoclinic phase's mean static permittivity, 1 to 5% in the polar one's, 18 to 39% in the tetragonal one's and 7 to 43% in e33.", "In 5 doped zirconias, the standard deviation between two or three quasi-random arrangements was 0 to 1% in the monoclinic phase's mean static permittivity, 1 to 10% in the polar one's, 2 to 7% in the tetragonal one's and 3 to 32% in e33."], "doubts": ["Some of these results are doubtful; see the notes after them."], "phases": {"polar orthorhombic (Pca2₁)": {"mean_static_permittivity": {"r²SCAN+rVV10": 23.8, "r²SCAN": 24.7, "PBEsol": 25.2, "LDA": 23.6, "HSE06": 23.7}, "static_permittivity_11_22_33": {"r²SCAN+rVV10": [20.7, 25.9, 24.8], "r²SCAN": [21.2, 27.0, 25.8], "PBEsol": [22.0, 27.9, 25.7], "LDA": [20.8, 26.0, 24.0], "HSE06": [20.3, 25.8, 24.9]}, "mean_optical_permittivity": {"r²SCAN+rVV10": 4.92, "r²SCAN": 4.89, "PBEsol": 5.35, "LDA": 5.35, "HSE06": 4.56}, "e33_C_per_m2": {"r²SCAN+rVV10": -1.66, "r²SCAN": -1.51, "PBEsol": -1.55, "LDA": -1.74, "HSE06": -1.47}, "e31_C_per_m2": {"r²SCAN+rVV10": -1.86, "r²SCAN": -2.21, "PBEsol": -1.76, "LDA": -1.4, "HSE06": -2.25}, "e32_C_per_m2": {"r²SCAN+rVV10": -1.68, "r²SCAN": -1.7, "PBEsol": -1.59, "LDA": -1.53, "HSE06": -1.61}, "e15_C_per_m2": {"r²SCAN+rVV10": -0.26, "r²SCAN": -0.34, "PBEsol": -0.26, "LDA": -0.18, "HSE06": -0.35}, "e24_C_per_m2": {"r²SCAN+rVV10": 0.71, "r²SCAN": 0.7, "PBEsol": 0.75, "LDA": 0.77, "HSE06": 0.6}, "d33_pm_per_V": {"r²SCAN+rVV10": -2.7, "r²SCAN": -2.0, "PBEsol": -2.6, "LDA": -3.4, "HSE06": -1.9}, "d31_pm_per_V": {"r²SCAN+rVV10": -3.4, "r²SCAN": -5.2, "PBEsol": -3.3, "LDA": -1.6, "HSE06": -5.6}, "d32_pm_per_V": {"r²SCAN+rVV10": -2.1, "r²SCAN": -1.9, "PBEsol": -2.1, "LDA": -2.0, "HSE06": -1.6}, "d15_pm_per_V": {"r²SCAN+rVV10": -2.9, "r²SCAN": -4.1, "PBEsol": -3.1, "LDA": -1.9, "HSE06": -4.3}, "d24_pm_per_V": {"r²SCAN+rVV10": 7.8, "r²SCAN": 7.9, "PBEsol": 9.0, "LDA": 8.7, "HSE06": 6.6}, "d33f_pm_per_V": {"r²SCAN+rVV10": -4.46, "r²SCAN": -4.01, "PBEsol": -4.31, "LDA": -4.71, "HSE06": -3.77}, "C11_C22_C33_GPa": {"r²SCAN+rVV10": [369, 395, 375], "r²SCAN": [340, 393, 379], "PBEsol": [357, 380, 363], "LDA": [398, 400, 372], "HSE06": [336, 404, 391]}, "C23_C13_C12_GPa": {"r²SCAN+rVV10": [130, 109, 146], "r²SCAN": [129, 99, 133], "PBEsol": [129, 111, 144], "LDA": [137, 127, 165], "HSE06": [132, 96, 131]}, "C44_C55_C66_GPa": {"r²SCAN+rVV10": [91, 90, 129], "r²SCAN": [89, 83, 123], "PBEsol": [84, 84, 122], "LDA": [89, 93, 132], "HSE06": [92, 81, 123]}, "Hill_bulk_and_shear_moduli_GPa": {"r²SCAN+rVV10": [212, 110], "r²SCAN": [203, 107], "PBEsol": [207, 104], "LDA": [225, 111], "HSE06": [204, 108]}, "gap_eV": {"r²SCAN+rVV10": 4.17, "r²SCAN": 4.19, "PBEsol": 3.68, "LDA": 3.66, "HSE06": 5.37}, "lattice_constants_A": {"r²SCAN+rVV10": [5.263, 5.058, 5.08], "r²SCAN": [5.282, 5.069, 5.096], "PBEsol": [5.255, 5.052, 5.073], "LDA": [5.208, 5.015, 5.031], "HSE06": [5.272, 5.063, 5.09]}, "what_explains_them_in_r²SCAN+rVV10": {"volume_per_cation_site_A3": 33.81, "density_g_per_cm3": 8.271, "by_element": {"La": {"coordination": 6.8, "bond_A": 2.364, "bader_charge_e": 2.15, "mean_born_charge_e": 4.34, "shift_against_O_pm_per_MV_per_cm": 1.07, "shift_against_O_pm_per_percent_of_strain": -2.47}, "Hf": {"coordination": 6.7, "bond_A": 2.134, "bader_charge_e": 2.73, "mean_born_charge_e": 5.26, "shift_against_O_pm_per_MV_per_cm": 0.8, "shift_against_O_pm_per_percent_of_strain": -1.18}, "Zr": {"coordination": 6.7, "bond_A": 2.145, "bader_charge_e": 2.69, "mean_born_charge_e": 5.33, "shift_against_O_pm_per_MV_per_cm": 0.82, "shift_against_O_pm_per_percent_of_strain": -1.14}, "Ta": {"coordination": 6.5, "bond_A": 2.047, "bader_charge_e": 3.04, "mean_born_charge_e": 6.23, "shift_against_O_pm_per_MV_per_cm": 0.69, "shift_against_O_pm_per_percent_of_strain": -1.07}, "O": {"coordination": 3.4, "bond_A": 2.137, "bader_charge_e": -1.35, "mean_born_charge_e": -2.65}}, "largest_shear_stress_that_the_held_shape_leaves_GPa": 0.4, "anions'_mean_polar_shift_A": 0.285, "effective_polar_frequency_per_cm": 301, "ions'_part_of_the_permittivity_33": {"linear": 20.0, "between fields of ±1 MV/cm": 20.0}, "with_the_ions_clamped": {"e33_C_per_m2": 0.64, "C33_GPa": 434}, "ions'_part_of_e33_C_per_m2": {"linear": -2.3, "between strains of ±0.5%": -2.3}}}, "tetragonal (P4₂/nmc)": {"mean_static_permittivity": {"r²SCAN+rVV10": 65.8, "r²SCAN": 35.7, "PBEsol": 70.3, "LDA": 56.1, "HSE06": 62.9}, "static_permittivity's_principal_values": {"r²SCAN+rVV10": [18.7, 79.3, 99.4], "r²SCAN": [18.5, 37.9, 50.8], "PBEsol": [20.1, 86.9, 103.9], "LDA": [20.3, 67.3, 80.7], "HSE06": [19.3, 78.3, 91.1]}, "mean_optical_permittivity": {"r²SCAN+rVV10": 4.94, "r²SCAN": 4.83, "PBEsol": 5.39, "LDA": 5.42, "HSE06": 4.6}, "Hill_bulk_and_shear_moduli_GPa": {"r²SCAN+rVV10": [193, 56]}, "gap_eV": {"r²SCAN+rVV10": 4.42, "r²SCAN": 4.55, "PBEsol": 3.92, "LDA": 3.85, "HSE06": 5.66}, "lattice_constants_A": {"r²SCAN+rVV10": [5.211, 5.084, 5.08], "r²SCAN": [5.282, 5.099, 5.115], "PBEsol": [5.195, 5.077, 5.072], "LDA": [5.127, 5.037, 5.031], "HSE06": [5.22, 5.088, 5.084]}, "share_of_Hf_and_Zr_with_eight_bonds_of_those_that_vacancies_allow": {"r²SCAN+rVV10": 1.0, "r²SCAN": 0.4, "PBEsol": 1.0, "LDA": 1.0, "HSE06": 0.97}, "what_explains_them_in_r²SCAN+rVV10": {"volume_per_cation_site_A3": 33.65, "density_g_per_cm3": 8.312, "by_element": {"La": {"coordination": 7.8, "bond_A": 2.395, "bader_charge_e": 2.15, "mean_born_charge_e": 4.23, "shift_against_O_pm_per_MV_per_cm": 2.88}, "Hf": {"coordination": 6.5, "bond_A": 2.136, "bader_charge_e": 2.74, "mean_born_charge_e": 5.32, "shift_against_O_pm_per_MV_per_cm": 4.2}, "Zr": {"coordination": 6.6, "bond_A": 2.151, "bader_charge_e": 2.7, "mean_born_charge_e": 5.4, "shift_against_O_pm_per_MV_per_cm": 3.65}, "Ta": {"coordination": 4.8, "bond_A": 1.954, "bader_charge_e": 3.0, "mean_born_charge_e": 6.12, "shift_against_O_pm_per_MV_per_cm": 6.38}, "O": {"coordination": 3.2, "bond_A": 2.142, "bader_charge_e": -1.35, "mean_born_charge_e": -2.68}}, "largest_shear_stress_that_the_held_shape_leaves_GPa": 0.4, "anions'_mean_tetragonal_shift_along_a_b_c_A": [0.27, 0.05, 0.01], "effective_polar_frequency_per_cm": 169, "ions'_part_of_the_permittivity_33": {"linear": 89.1, "between fields of ±1 MV/cm": 95.5}}}, "monoclinic (P2₁/c)": {"mean_static_permittivity": {"r²SCAN+rVV10": 19.2, "r²SCAN": 19.6, "PBEsol": 20.1, "LDA": 19.1, "HSE06": 18.9}, "static_permittivity's_principal_values": {"r²SCAN+rVV10": [15.6, 20.2, 21.9], "r²SCAN": [16.1, 20.5, 22.4], "PBEsol": [16.4, 20.9, 23.1], "LDA": [15.5, 19.9, 21.9], "HSE06": [15.8, 19.4, 21.4]}, "mean_optical_permittivity": {"r²SCAN+rVV10": 4.77, "r²SCAN": 4.73, "PBEsol": 5.16, "LDA": 5.18, "HSE06": 4.41}, "Hill_bulk_and_shear_moduli_GPa": {"r²SCAN+rVV10": [168, 96]}, "gap_eV": {"r²SCAN+rVV10": 4.11, "r²SCAN": 4.08, "PBEsol": 3.58, "LDA": 3.58, "HSE06": 5.22}, "lattice_constants_A": {"r²SCAN+rVV10": [5.273, 5.124, 5.224], "r²SCAN": [5.321, 5.15, 5.217], "PBEsol": [5.288, 5.128, 5.208], "LDA": [5.227, 5.082, 5.177], "HSE06": [5.329, 5.157, 5.197]}, "what_explains_them_in_r²SCAN+rVV10": {"angles_deg": [90.0, 90.0, 98.9], "volume_per_cation_site_A3": 34.85, "density_g_per_cm3": 8.025, "by_element": {"La": {"coordination": 6.7, "bond_A": 2.35, "bader_charge_e": 2.14, "mean_born_charge_e": 4.3, "shift_against_O_pm_per_MV_per_cm": 0.58}, "Hf": {"coordination": 6.7, "bond_A": 2.13, "bader_charge_e": 2.72, "mean_born_charge_e": 5.2, "shift_against_O_pm_per_MV_per_cm": 0.54}, "Zr": {"coordination": 6.7, "bond_A": 2.142, "bader_charge_e": 2.68, "mean_born_charge_e": 5.26, "shift_against_O_pm_per_MV_per_cm": 0.56}, "Ta": {"coordination": 6.6, "bond_A": 2.047, "bader_charge_e": 3.04, "mean_born_charge_e": 6.27, "shift_against_O_pm_per_MV_per_cm": 0.57}, "O": {"coordination": 3.4, "bond_A": 2.136, "bader_charge_e": -1.35, "mean_born_charge_e": -2.62}}, "largest_shear_stress_that_the_held_shape_leaves_GPa": 0.4, "effective_polar_frequency_per_cm": 340, "ions'_part_of_the_permittivity_33": {"linear": 15.3, "between fields of ±1 MV/cm": 15.3}}}}, "changes": {"from": "Hf0.5Zr0.5O2, stress-free", "the polar phase's mean static permittivity": {"r²SCAN+rVV10": 0.9, "r²SCAN": 1.1, "PBEsol": 1.0, "LDA": 0.9, "HSE06": 1.0, "methods_agree_on_the_sign": "yes"}, "the polar phase's e33, in C/m²": {"r²SCAN+rVV10": -0.14, "r²SCAN": -0.14, "PBEsol": -0.11, "LDA": -0.13, "HSE06": -0.12, "methods_agree_on_the_sign": "yes"}, "the polar phase's d33 with its plane clamped, in pm/V": {"r²SCAN+rVV10": -0.58, "r²SCAN": -0.53, "PBEsol": -0.49, "LDA": -0.55, "HSE06": -0.45, "methods_agree_on_the_sign": "yes"}, "the tetragonal phase's mean static permittivity": {"r²SCAN+rVV10": 5.6, "r²SCAN": -41.6, "PBEsol": 6.9, "LDA": 9.9, "HSE06": 0.0, "methods_agree_on_the_sign": "no"}, "the monoclinic phase's mean static permittivity": {"r²SCAN+rVV10": 0.7, "r²SCAN": 0.8, "PBEsol": 0.7, "LDA": 0.6, "HSE06": 0.8, "methods_agree_on_the_sign": "yes"}}, "r²SCAN+rVV10_structure_of_the_polar_phase": {"cell_A": [[10.527, 0.0, 0.0], [0.0, 10.117, 0.0], [0.0, 0.0, 10.161]], "fractional_positions": {"La": "0.9933 0.9987 0.9980", "Hf": "0.9829 0.9907 0.4993; 0.0150 0.7588 0.2503; 0.9830 0.4907 0.5002; 0.0176 0.2587 0.7456; 0.7340 0.7573 0.4993; 0.7325 0.2579 0.4989; 0.5144 0.7564 0.7478; 0.5160 0.7597 0.2488; 0.4838 0.4923 0.0005; 0.4834 0.4936 0.4993; 0.5161 0.2579 0.7517; 0.2670 0.9901 0.2506; 0.2367 0.7549 0.9984; 0.2327 0.7588 0.4981; 0.2347 0.2631 0.0038", "Zr": "0.0148 0.7549 0.7463; 0.9860 0.4915 0.0009; 0.0164 0.2617 0.2545; 0.7631 0.9901 0.7460; 0.7643 0.9911 0.2536; 0.7359 0.7598 0.0033; 0.7649 0.4926 0.2494; 0.7303 0.2593 0.0028; 0.4841 0.9916 0.9991; 0.4840 0.9914 0.5010; 0.5132 0.2591 0.2514; 0.2652 0.9882 0.7509; 0.2668 0.4892 0.7494; 0.2660 0.4943 0.2526; 0.2356 0.2566 0.4992", "Ta": "0.7663 0.4890 0.7510", "O": "0.8606 0.8460 0.8656; 0.8828 0.8540 0.6208; 0.8674 0.8548 0.3774; 0.8731 0.8445 0.1324; 0.9293 0.5808 0.8102; 0.8131 0.5869 0.5773; 0.9329 0.5907 0.3235; 0.8152 0.5869 0.0657; 0.8595 0.3584 0.8706; 0.8819 0.3568 0.6263; 0.8639 0.3576 0.3776; 0.8834 0.3586 0.1257; 0.9238 0.0951 0.7947; 0.8113 0.0861 0.5575; 0.9357 0.0886 0.3172; 0.8033 0.0971 0.0796; 0.6147 0.8861 0.8732; 0.6323 0.8906 0.6229; 0.6154 0.8918 0.3756; 0.6310 0.8964 0.1250; 0.6850 0.6463 0.8117; 0.5662 0.6594 0.5682; 0.6845 0.6612 0.3200; 0.5679 0.6587 0.0705; 0.6182 0.3992 0.8719; 0.6398 0.3968 0.6295; 0.6150 0.3950 0.3781; 0.6302 0.3959 0.1257; 0.6778 0.1572 0.8231; 0.5657 0.1618 0.5726; 0.6804 0.1617 0.3222; 0.5584 0.1645 0.0680; 0.3688 0.8519 0.8742; 0.3832 0.8525 0.6245; 0.3654 0.8548 0.3745; 0.3872 0.8561 0.1244; 0.4342 0.5904 0.8214; 0.3162 0.5902 0.5685; 0.4355 0.5921 0.3212; 0.3202 0.5911 0.0705; 0.3685 0.3541 0.8744; 0.3883 0.3559 0.6239; 0.3663 0.3575 0.3752; 0.3819 0.3570 0.1245; 0.4311 0.0897 0.8174; 0.3157 0.0883 0.5700; 0.4336 0.0890 0.3207; 0.3117 0.0882 0.0694; 0.1273 0.8785 0.8643; 0.1319 0.8932 0.6205; 0.1150 0.8952 0.3745; 0.1458 0.8797 0.1325; 0.1795 0.6478 0.8234; 0.0664 0.6576 0.5676; 0.1820 0.6604 0.3218; 0.0626 0.6626 0.0666; 0.1157 0.3885 0.8758; 0.1337 0.3927 0.6251; 0.1160 0.3960 0.3783; 0.1354 0.4083 0.1265; 0.1756 0.1516 0.8288; 0.0655 0.1610 0.5677; 0.1857 0.1596 0.3214; 0.0722 0.1847 0.0802"}}, "notes_on_the_results": {"doubts": ["In r²SCAN the tetragonal cell has distorted with the cell's own period, and only 40% of the Hf and Zr that could have eight bonds keep them. That can halve its permittivity. The other methods are in a less distorted form.", "The methods disagree widely on the tetragonal phase's mean static permittivity: from 35.7 to 70.3."]}, "run_times": ["one phase's search with PET-MAD, and its r²SCAN+rVV10 relaxations in our DFT code, 6 runs (96 atoms): 140 to 636 s each on 8 vCPUs (AMD EPYC).", "r²SCAN+rVV10 relaxations and responses to fields and strains, for 3 phases, in our DFT code (96 atoms): 3,482 s on 16 vCPUs (AMD EPYC).", "the phases relaxed again in r²SCAN, in our DFT code, with steps from PET-MAD (96 atoms): 359 s on 8 vCPUs (AMD EPYC).", "r²SCAN relaxations and responses to fields and strains, for 3 phases, in our DFT code (96 atoms): 1,993 s on 16 vCPUs (AMD EPYC).", "the phases relaxed again in PBEsol, in our DFT code, with steps from PET-MAD (96 atoms): 166 s on 8 vCPUs (AMD EPYC).", "PBEsol relaxations and responses to fields and strains, for 3 phases, in our DFT code (96 atoms): 1,474 s on 16 vCPUs (AMD EPYC).", "the phases relaxed again in LDA, in our DFT code, with steps from PET-MAD (96 atoms): 201 s on 8 vCPUs (AMD EPYC).", "LDA relaxations and responses to fields and strains, for 3 phases, in our DFT code (96 atoms): 1,378 s on 16 vCPUs (AMD EPYC).", "HSE06 relaxations and responses to fields and strains, for 3 phases, in our DFT code (96 atoms): 480 s on one H200."]}